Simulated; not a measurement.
{"film": "amorphous HfO₂", "guest": "W", "charge": "0", "method": "Plane-wave PAW DFT in our DFT code, at Γ, in fixed periodic cells with one added atom of the guest. Many starts were proposed by a learned potential, and r²SCAN found every structure here, with a cutoff of 330 eV, coarse grids and a held total spin. Energies are single points at those structures, with a free spin and the program's search for lower electronic states, in r²SCAN, r²SCAN+rVV10 and PBEsol at 570 eV, and in HSE06 and DD-PBE0 at 510 eV. (The cutoffs are smooth, and the program's warnings quote their upper ends, 10% higher.) Another method may prefer another site, spin or path than r²SCAN's. DD-PBE0 is PBE0 with 1/ε∞ of exact exchange, here 0.23. A full shell with a wide gap was tested for a magnetic state only in r²SCAN. There is no spin–orbit coupling, and no thermal or zero-point term. A cell's highest filled and lowest empty Kohn–Sham levels are given where they lie at the guest, shifted for its images, which can put them outside the gap.", "cells": "The film is modelled by 6 periodic cells, with no surface, which were chosen from 12 for a low energy and a wide gap. First the learned potential PET-MAD-S 1.6 quenched them from the melt at a median rate of about 70 K/ps, with springs to keep hot anions from pairing. r²SCAN, in an earlier build of our DFT code, then aged each by keeping whichever of over 100 local disturbances lowered it, and r²SCAN+rVV10 relaxed it to zero stress. This record uses 4 of them.", "check_against_measurements": "This film and charge haven't been checked. In the method's main check, which it missed, singly charged ions' barriers in SiO₂ and As₂Se₃ were about a quarter too low. Six looser comparisons were from 56% too low to 31% too high, and four disputed or doubtful measurements were missed by factors of 2 to 9.", "known_errors": "Cells' barriers scatter by a median 21% of their mean. A missed chain leaves a barrier too high, and a missed site too low. Searched twice as hard from another seed, 11 barriers under 2.8 eV moved by a mean of 7% (37% at worst). Higher ones are usually too high: 11 moved by a mean of 12% (39% at worst), mostly downwards. The RPA, at r²SCAN's structures, differed from 113 full shells' barriers by a mean of 4%, and VASP's r²SCAN from 14 barriers by 1%. In cells four times as large, 9 barriers at charge +1 moved by a mean of 1.4%, and 3 other saddles weren't found again. Real films have rarer and deeper traps, and other defects, than a few small cells do.", "film_alone": {"atoms_in_a_cell": {"Hf": 36, "O": 72}, "density_g_per_cm3": 9.71, "r²SCAN_permittivity_at_Γ_as_a_median_of_three_cells": {"static": 19.0, "optical": 4.43}, "gap_at_Γ_eV": {"r²SCAN": 4.46, "r²SCAN+rVV10": 4.43, "PBEsol": 3.91, "HSE06": 5.57, "DD-PBE0": 6.14}}, "definitions": "A cell's barrier is the highest top on the lowest chain of hops found that takes the guest from its lowest site to a site at least 10 Å away, and counts from the lowest site. The search, in r²SCAN, pulled the guest from the low sites in many directions, ran elastic bands between some of them, converged the saddles that mattered, and relaxed to both sides of each. The other methods were run only at the first site and r²SCAN's one or two highest tops, so they can miss their own highest. It's that atom's own barrier, with no field and no other defect. The charge is the whole cell's, and the barrier has no correction for its images. The film's strain energy is that of its atoms as they stand, with the guest taken away, over the untouched film. Its lasting change compares the last site with the first, each emptied and relaxed. Two of the film's atoms count as bonded up to 0.33 Å over their covalent radii's sum, unless both are Si, Ge, B or P and they share two or more N, O or C neighbours. A bond is listed as broken or made only if their distance also changes by over 0.5 Å, and a metal's contacts with metals, Si or Ge aren't listed.", "this_charge's_mean_energy_over_the_stablest_at_mid-gap_eV": {"r²SCAN": 3.38, "HSE06": 4.36}, "methods_spread_percent_of_r²SCAN's": 7, "methods_agree_on_the_cells'_order": true, "rates": {"about": "log₁₀ of the rate a second of such a move, from each method's mean barrier, with an assumed prefactor of 10¹³ a second, no field, and the film and the charge unchanged. An error of 0.2 eV is 1.5 powers of ten at 400 °C.", "100 °C": {"r²SCAN": -36.8, "r²SCAN+rVV10": -37.0, "PBEsol": -34.7, "HSE06": -38.1, "DD-PBE0": -38.1, "r²SCAN's_slowest_and_fastest_cells": [-49.9, -30.7]}, "400 °C": {"r²SCAN": -14.6, "r²SCAN+rVV10": -14.7, "PBEsol": -13.4, "HSE06": -15.3, "DD-PBE0": -15.3, "r²SCAN's_slowest_and_fastest_cells": [-21.9, -11.2]}}, "by_cell": {"cell 1": {"search": "12 paths that a learned potential proposed, 211 pulls and 20 bands met 150 sites and 50 converged saddles, in 11,854 force calls, of which the last 5,110 gained little or nothing.", "r²SCAN": {"lowest_site": {"film's_bonds_changed": {"broken": {"Hf–O": 1}}, "neighbours_Å": "O 1.95, O 1.97, O 2.01, O 2.19, O 2.55", "guest's_Bader_charge_e": 0.82, "cell's_moment_μB": 0, "highest_filled_level": {"over_the_film's_valence_edge_eV": 2.56, "share_on_the_guest": 0.44}, "lowest_empty_level": {"over_the_film's_valence_edge_eV": 3.69, "share_on_the_guest": 0.39}, "film's_strain_energy_eV": 3.71, "atoms_within_3.6_Å_of_the_guest_xyz": "O 0.14 -1.79 -0.76; O -1.97 0.14 0.03; O 0.90 1.69 0.63; O 2.04 -0.65 0.46; O 0.22 -1.48 2.06; Hf -1.75 -1.04 1.74; Hf 1.04 2.03 -1.45; Hf -0.60 1.96 2.04; Hf -2.29 1.68 -1.18; O 2.07 0.48 -2.27; Hf 1.00 -1.27 -2.72; Hf 2.03 -0.46 2.55; Hf 1.70 -2.81 0.31; O -1.59 2.93 0.45; O 0.75 1.06 3.23; O -2.11 0.75 2.66; O -2.45 -2.48 0.23; O -0.79 2.41 -2.51"}, "highest_top": {"distance_from_the_lowest_site_Å": 6.4, "film's_bonds_changed_since_then": {"broken": {"Hf–O": 3}, "made": {"Hf–O": 6}}, "neighbours_Å": "O 1.87, O 1.91, O 2.12, O 2.47, Hf 2.56, O 2.80", "guest's_Bader_charge_e": 0.92, "cell's_moment_μB": 0.0, "guest's_Hirshfeld_moment_μB": 0.04, "highest_filled_level": {"over_the_film's_valence_edge_eV": 2.73, "share_on_the_guest": 0.44}, "lowest_empty_level": {"over_the_film's_valence_edge_eV": 3.73, "share_on_the_guest": 0.46}, "film's_strain_energy_eV": 7.31, "atoms_within_3.6_Å_of_the_guest_xyz": "O -1.24 0.48 1.31; O 1.66 0.17 -0.93; O -0.47 -0.98 -1.81; O -1.31 1.60 -1.35; Hf 1.51 -1.94 0.69; O -0.32 -1.95 1.98; Hf 2.55 1.22 0.71; Hf -2.83 1.25 0.08; Hf -0.71 0.58 -3.04; O 1.84 -2.38 -1.31; O -1.55 2.83 0.79; O 3.03 -0.73 1.35; Hf -0.53 2.21 2.59; O 1.51 2.15 2.30; Hf -2.12 -0.92 2.71"}, "hops": [{"top_eV": 2.53, "top_is": "the highest point of a pull or a band, as no saddle converged", "neighbours_at_the_top_Å": "O 1.94, O 1.99, O 2.18, O 2.33, O 2.68, Hf 2.79", "next_site_eV": 1.36, "neighbours_there_Å": "O 2.01, O 2.06, O 2.07, O 2.30, O 2.67, Hf 2.68", "guest_moves_Å": 2.3, "film's_largest_move_Å": 0.5}, {"top_eV": 2.38, "neighbours_at_the_top_Å": "O 2.03, O 2.05, O 2.09, O 2.35, Hf 2.55, Hf 2.61, Hf 2.63, O 2.80, O 2.82", "next_site_eV": 1.6, "neighbours_there_Å": "O 2.04, O 2.13, O 2.17, O 2.22, O 2.23, Hf 2.56, Hf 2.72, O 2.77", "guest_moves_Å": 1.4, "film's_largest_move_Å": 0.6}, {"top_eV": 3.07, "top_is": "the highest point of a pull or a band, as no saddle converged", "neighbours_at_the_top_Å": "O 1.97, O 1.97, O 2.08, O 2.21, Hf 2.75", "next_site_eV": 1.23, "neighbours_there_Å": "O 1.91, O 1.95, O 2.05, O 2.14, Hf 2.61", "guest_moves_Å": 1.6, "film's_largest_move_Å": 0.8}, {"top_eV": 3.45, "neighbours_at_the_top_Å": "O 1.95, O 2.00, O 2.12, O 2.41, O 2.48, Hf 2.73", "next_site_eV": 1.86, "neighbours_there_Å": "O 1.96, O 2.13, O 2.15, O 2.21, O 2.24, Hf 2.60, Hf 2.69, Hf 2.73", "guest_moves_Å": 1.4, "film's_largest_move_Å": 1.0}, {"top_eV": 3.56, "neighbours_at_the_top_Å": "O 1.87, O 1.91, O 2.12, O 2.47, Hf 2.56, O 2.80", "next_site_eV": 1.69, "neighbours_there_Å": "O 1.91, O 2.06, O 2.15, O 2.23, O 2.54, Hf 2.67, Hf 2.76", "guest_moves_Å": 3.1, "film's_largest_move_Å": 0.8, "lesser_sites_passed": 8}, {"top_eV": 2.98, "neighbours_at_the_top_Å": "O 1.85, O 2.07, O 2.25, O 2.27, Hf 2.69, Hf 2.73, O 2.81", "next_site_eV": 2.84, "neighbours_there_Å": "O 1.79, O 2.09, O 2.26, O 2.45, Hf 2.68, Hf 2.70, O 2.75", "guest_moves_Å": 2.0, "film's_largest_move_Å": 1.7, "lesser_sites_passed": 1}], "film's_bonds_changed_at_the_end": {"broken": {"Hf–O": 3}, "made": {"Hf–O": 2}}, "lasting_change_in_the_film_eV": 0.0}}, "cell 2": {"search": "11 paths that a learned potential proposed, 267 pulls and 17 bands met 232 sites and 47 converged saddles, in 17,049 force calls, of which the last 5,694 gained little or nothing.", "r²SCAN": {"first_site": {"film's_bonds_changed": {"broken": {"Hf–O": 16}, "made": {"Hf–O": 17}}, "neighbours_Å": "O 1.96, O 2.09, O 2.10, O 2.11, O 2.15, Hf 2.76", "guest's_Bader_charge_e": 0.95, "cell's_moment_μB": 0.0, "guest's_Hirshfeld_moment_μB": 0.04, "highest_filled_level": {"over_the_film's_valence_edge_eV": 2.46, "share_on_the_guest": 0.41}, "lowest_empty_level": {"over_the_film's_valence_edge_eV": 3.49, "share_on_the_guest": 0.48}, "film's_strain_energy_eV": 5.48, "atoms_within_3.6_Å_of_the_guest_xyz": "O -0.04 -1.21 -1.54; O -1.45 -1.22 0.89; O 0.86 1.33 -1.37; O -0.82 1.38 1.36; O -1.76 0.72 -1.00; Hf 2.59 0.95 -0.04; Hf 1.81 -1.95 -1.05; Hf -0.24 -2.74 1.72; Hf -2.09 0.07 2.59; Hf -3.18 -0.85 -0.52; Hf -2.07 2.65 -0.13; O 3.17 -1.12 0.34; O 0.71 -3.39 0.00; O 1.98 2.85 0.51; O 2.94 -0.28 -1.95"}, "highest_top": {"distance_from_the_lowest_site_Å": 4.4, "film's_bonds_changed_since_then": {"broken": {"Hf–O": 8}, "made": {"Hf–O": 10}}, "neighbours_Å": "O 2.05, O 2.18, O 2.18, O 2.20, O 2.28, Hf 2.48, Hf 2.54, Hf 2.64", "guest's_Bader_charge_e": 0.93, "cell's_moment_μB": 0, "highest_filled_level": {"over_the_film's_valence_edge_eV": 2.98, "share_on_the_guest": 0.46}, "film's_strain_energy_eV": 2.48, "atoms_within_3.6_Å_of_the_guest_xyz": "O 0.33 -1.83 0.86; O -0.78 -0.06 -2.03; O -1.55 0.86 1.27; O 1.76 -0.70 -1.13; O 0.01 2.25 -0.36; Hf 1.94 1.40 -0.64; Hf -1.87 1.48 -0.87; Hf -1.41 -1.16 1.91; O -2.33 -1.78 -0.35; O 0.38 -0.59 3.00; Hf 1.12 -2.78 -0.80; O 3.07 0.00 1.16; Hf 2.11 -1.49 2.05; O 1.60 1.30 -2.65; Hf -1.98 -1.57 -2.49"}, "hops": [{"top_eV": 4.3, "neighbours_at_the_top_Å": "O 1.84, O 1.99, O 2.14, O 2.15, O 2.37, Hf 2.81", "next_site_eV": 1.58, "neighbours_there_Å": "O 1.82, O 2.12, O 2.13, O 2.42, Hf 2.75", "guest_moves_Å": 2.4, "film's_largest_move_Å": 1.0, "lesser_sites_passed": 5}, {"top_eV": 4.42, "neighbours_at_the_top_Å": "O 1.93, O 2.05, O 2.22, O 2.39, O 2.42, Hf 2.73, Hf 2.77", "next_site_eV": 2.33, "neighbours_there_Å": "O 2.14, O 2.16, O 2.18, O 2.25, O 2.25, O 2.26, Hf 2.54, Hf 2.61", "guest_moves_Å": 4.5, "film's_largest_move_Å": 1.0, "lesser_sites_passed": 6}, {"top_eV": 4.66, "neighbours_at_the_top_Å": "O 2.05, O 2.18, O 2.18, O 2.20, O 2.28, Hf 2.48, Hf 2.54, Hf 2.64", "next_site_eV": 1.25, "neighbours_there_Å": "O 1.89, O 2.02, O 2.15, O 2.27, O 2.62, Hf 2.78", "guest_moves_Å": 4.4, "film's_largest_move_Å": 2.4, "lesser_sites_passed": 9}, {"top_eV": 3.99, "top_is": "the highest point of a pull or a band, as no saddle converged", "neighbours_at_the_top_Å": "O 1.97, O 2.00, O 2.10, O 2.17, O 2.22, Hf 2.76, O 2.82", "next_site_eV": 0.72, "neighbours_there_Å": "O 2.02, O 2.11, O 2.23, O 2.25, O 2.27, O 2.37, Hf 2.73", "guest_moves_Å": 0.8, "film's_largest_move_Å": 2.1, "lesser_sites_passed": 1}, {"top_eV": 3.02, "neighbours_at_the_top_Å": "O 2.02, O 2.06, O 2.11, O 2.23, Hf 2.62, O 2.75", "next_site_eV": 0.99, "neighbours_there_Å": "O 2.04, O 2.12, O 2.13, O 2.18, O 2.41, Hf 2.74", "guest_moves_Å": 3.3, "film's_largest_move_Å": 1.5, "lesser_sites_passed": 1}, {"top_eV": 4.39, "neighbours_at_the_top_Å": "O 1.84, O 2.10, O 2.15, Hf 2.62, Hf 2.73, Hf 2.75, Hf 3.31", "next_site_eV": 4.05, "neighbours_there_Å": "O 2.02, O 2.13, O 2.19, Hf 2.65, Hf 2.68, O 2.69, O 2.77, O 2.80", "guest_moves_Å": 1.9, "film's_largest_move_Å": 1.0, "lesser_sites_passed": 1}], "film's_bonds_changed_at_the_end": {"broken": {"Hf–O": 20}, "made": {"Hf–O": 25}}, "lasting_change_in_the_film_eV": -0.49}}, "cell 3": {"search": "10 paths that a learned potential proposed, 254 pulls and 18 bands met 199 sites and 45 converged saddles, in 15,200 force calls, of which the last 4,889 gained little or nothing.", "r²SCAN": {"lowest_site": {"film's_bonds_changed": {"broken": {"Hf–O": 1}, "made": {"Hf–O": 4}}, "neighbours_Å": "O 2.10, O 2.12, O 2.13, O 2.16, O 2.28", "guest's_Bader_charge_e": 0.93, "cell's_moment_μB": 0, "highest_filled_level": {"over_the_film's_valence_edge_eV": 2.51, "share_on_the_guest": 0.44}, "film's_strain_energy_eV": 4.9, "atoms_within_3.6_Å_of_the_guest_xyz": "O -0.18 2.08 0.22; O 1.62 -1.21 0.66; O -1.58 0.56 -1.32; O -0.10 -2.01 -0.80; O 0.67 0.62 2.09; Hf 1.48 2.03 -1.05; Hf 2.04 -1.29 -1.44; Hf 0.10 -2.60 1.22; Hf 2.69 0.50 1.29; O 0.29 -0.85 -2.93; O -1.99 -2.15 1.13; Hf -0.66 2.28 2.21; Hf -1.93 2.51 -0.90; O 3.10 0.57 -0.95; O -0.07 2.15 -2.76"}, "highest_top": {"distance_from_the_lowest_site_Å": 8.7, "film's_bonds_changed_since_then": {"broken": {"Hf–O": 6}, "made": {"Hf–O": 2}}, "neighbours_Å": "O 1.78, O 2.12, O 2.19, O 2.35, Hf 2.63, Hf 2.67, O 2.86", "guest's_Bader_charge_e": 0.71, "cell's_moment_μB": 0.0, "guest's_Hirshfeld_moment_μB": 0.06, "highest_filled_level": {"over_the_film's_valence_edge_eV": 2.94, "share_on_the_guest": 0.48}, "lowest_empty_level": {"over_the_film's_valence_edge_eV": 3.92, "share_on_the_guest": 0.38}, "film's_strain_energy_eV": 5.83, "atoms_within_3.6_Å_of_the_guest_xyz": "O 0.68 0.82 1.44; O -1.29 0.17 -1.67; O -0.62 -1.97 -0.72; O -1.61 -1.00 1.38; Hf 0.15 2.49 -0.86; Hf 0.12 -2.34 1.29; Hf 2.68 0.27 0.78; Hf -2.61 -0.99 -0.62; O 2.00 -1.77 1.02; Hf -0.08 0.18 -3.24; O 2.26 2.31 -0.45; O 1.74 -0.65 -2.69; O 0.83 1.98 -2.74; O -1.06 3.29 0.61"}, "hops": [{"top_eV": 2.68, "neighbours_at_the_top_Å": "O 1.99, O 2.11, O 2.15, O 2.20", "next_site_eV": 0.59, "neighbours_there_Å": "O 2.02, O 2.04, O 2.13, O 2.26", "guest_moves_Å": 3.1, "film's_largest_move_Å": 1.1, "lesser_sites_passed": 2}, {"top_eV": 3.05, "neighbours_at_the_top_Å": "O 1.89, O 2.03, O 2.40, Hf 2.55, Hf 2.60, O 2.79, O 2.83", "next_site_eV": 2.1, "neighbours_there_Å": "O 2.15, O 2.16, O 2.17, O 2.24, O 2.28, O 2.29, Hf 2.59", "guest_moves_Å": 3.2, "film's_largest_move_Å": 0.5, "lesser_sites_passed": 1}, {"top_eV": 3.03, "neighbours_at_the_top_Å": "O 2.05, O 2.17, O 2.22, O 2.40, O 2.42, Hf 2.60, Hf 2.73, Hf 2.77, Hf 2.80, O 2.87", "next_site_eV": 0.51, "neighbours_there_Å": "O 1.99, O 2.15, O 2.25, O 2.28, O 2.30, Hf 2.68", "guest_moves_Å": 3.5, "film's_largest_move_Å": 0.5, "lesser_sites_passed": 5}, {"top_eV": 1.43, "neighbours_at_the_top_Å": "O 2.12, O 2.13, O 2.22, O 2.26, O 2.53, Hf 2.56, O 2.86", "next_site_eV": 0.93, "neighbours_there_Å": "O 1.95, O 1.99, O 2.27, O 2.56, Hf 2.64", "guest_moves_Å": 1.2, "film's_largest_move_Å": 1.0}, {"top_eV": 3.29, "neighbours_at_the_top_Å": "O 1.78, O 2.12, O 2.19, O 2.35, Hf 2.63, Hf 2.67, O 2.86", "next_site_eV": 1.29, "neighbours_there_Å": "O 2.01, O 2.08, O 2.11, O 2.22, O 2.23, Hf 2.69", "guest_moves_Å": 3.8, "film's_largest_move_Å": 1.0, "lesser_sites_passed": 3}, {"top_eV": 2.04, "neighbours_at_the_top_Å": "O 1.96, O 2.08, O 2.17, O 2.29, O 2.80", "next_site_eV": 1.86, "neighbours_there_Å": "O 1.99, O 2.11, O 2.17, O 2.38, O 2.44, Hf 2.64", "guest_moves_Å": 0.6, "film's_largest_move_Å": 0.6}], "film's_bonds_changed_at_the_end": {"broken": {"Hf–O": 3}, "made": {"Hf–O": 1}}, "lasting_change_in_the_film_eV": 0.0}}, "cell 4": {"search": "5 paths that a learned potential proposed, 275 pulls and 22 bands met 196 sites and 44 converged saddles, in 15,094 force calls, of which the last 5,268 gained little or nothing.", "r²SCAN": {"lowest_site": {"film's_bonds_changed": {"broken": {"Hf–O": 2}, "made": {"Hf–O": 1}}, "neighbours_Å": "O 2.11, O 2.17, O 2.20, O 2.22, O 2.26, O 2.31, Hf 2.73", "guest's_Bader_charge_e": 0.94, "cell's_moment_μB": 0, "highest_filled_level": {"over_the_film's_valence_edge_eV": 2.56, "share_on_the_guest": 0.37}, "film's_strain_energy_eV": 2.71, "atoms_within_3.6_Å_of_the_guest_xyz": "O 1.66 0.08 -1.31; O -1.35 -1.41 0.95; O 1.67 -0.17 1.42; O 0.66 2.09 -0.33; O -1.86 1.07 -0.70; O -0.84 -0.69 -2.03; Hf -0.33 1.53 -2.24; Hf 0.64 -2.00 1.91; Hf 2.82 -1.17 -0.17; Hf -1.96 -0.07 2.47; Hf -0.48 2.88 1.26; Hf -2.89 -0.47 -1.83; Hf 2.75 1.85 -1.03; O -0.10 -0.32 3.49; O -2.02 1.90 2.25"}, "highest_top": {"distance_from_the_lowest_site_Å": 5.0, "film's_bonds_changed_since_then": {"broken": {"Hf–O": 5}, "made": {"Hf–O": 3}}, "neighbours_Å": "O 1.86, O 2.11, O 2.14, O 2.52, O 2.56, Hf 2.60, Hf 2.62, Hf 2.67", "guest's_Bader_charge_e": 0.74, "cell's_moment_μB": 0.0, "guest's_Hirshfeld_moment_μB": 0.04, "highest_filled_level": {"over_the_film's_valence_edge_eV": 2.79, "share_on_the_guest": 0.41}, "lowest_empty_level": {"over_the_film's_valence_edge_eV": 3.7, "share_on_the_guest": 0.44}, "film's_strain_energy_eV": 3.99, "atoms_within_3.6_Å_of_the_guest_xyz": "O 1.55 0.32 -0.98; O -1.59 -0.78 -1.15; O -1.01 -1.04 1.57; O 1.75 -1.60 0.84; O 0.05 1.51 2.07; Hf 0.26 -0.55 -2.53; Hf 0.77 -0.36 2.48; Hf -0.28 2.62 0.45; Hf -2.16 -2.14 0.21; O -1.11 1.20 -2.66; Hf -2.65 1.07 -1.37; O 2.63 0.64 1.73; Hf 3.26 -0.45 -0.06; O 1.68 2.91 0.16; O 1.73 -2.12 -2.30"}, "hops": [{"top_eV": 3.17, "neighbours_at_the_top_Å": "O 2.05, O 2.08, O 2.27, O 2.31, Hf 2.63, O 2.74", "next_site_eV": 1.01, "neighbours_there_Å": "O 1.89, O 1.99, O 2.06, Hf 2.72, O 2.74", "guest_moves_Å": 3.3, "film's_largest_move_Å": 1.7, "lesser_sites_passed": 6}, {"top_eV": 3.24, "neighbours_at_the_top_Å": "O 1.86, O 2.11, O 2.14, O 2.52, O 2.56, Hf 2.60, Hf 2.62, Hf 2.67", "next_site_eV": 1.05, "neighbours_there_Å": "O 2.15, O 2.18, O 2.23, O 2.25, O 2.26, O 2.29, Hf 2.63, Hf 2.67, Hf 2.74", "guest_moves_Å": 4.5, "film's_largest_move_Å": 1.9, "lesser_sites_passed": 7}, {"top_eV": 1.9, "neighbours_at_the_top_Å": "O 2.03, O 2.12, O 2.13, O 2.21, Hf 2.68, O 2.83, O 2.85", "next_site_eV": 0.93, "neighbours_there_Å": "O 1.96, O 1.97, O 2.09, O 2.21, O 2.56, Hf 3.43", "guest_moves_Å": 1.4, "film's_largest_move_Å": 0.9, "lesser_sites_passed": 2}, {"top_eV": 2.07, "neighbours_at_the_top_Å": "O 1.91, O 2.12, O 2.15, O 2.38, Hf 2.67, Hf 2.69", "next_site_eV": 1.1, "neighbours_there_Å": "O 2.04, O 2.10, O 2.10, O 2.17, O 2.21", "guest_moves_Å": 2.9, "film's_largest_move_Å": 0.9, "lesser_sites_passed": 4}, {"top_eV": 2.07, "top_is": "the highest point of a pull or a band, as no saddle converged", "neighbours_at_the_top_Å": "O 2.04, O 2.06, O 2.10, O 2.41, O 2.48", "next_site_eV": 0.77, "neighbours_there_Å": "O 2.00, O 2.08, O 2.11, O 2.19, O 2.20, Hf 2.75", "guest_moves_Å": 1.8, "film's_largest_move_Å": 0.9}, {"top_eV": 2.87, "neighbours_at_the_top_Å": "O 1.90, O 2.03, O 2.12, O 2.54, Hf 2.63", "next_site_eV": 2.36, "neighbours_there_Å": "O 1.98, O 2.05, O 2.29, O 2.33, Hf 2.58", "guest_moves_Å": 1.7, "film's_largest_move_Å": 1.3}], "film's_bonds_changed_at_the_end": {"broken": {"Hf–O": 5}, "made": {"Hf–O": 3}}, "lasting_change_in_the_film_eV": 0.0}}}, "doubts": ["Some of these results are doubtful; see the notes after them."], "notes_on_the_results": {"doubts": ["At the highest top in cell 2, the program questions the state or energy in HSE06 and DD-PBE0 (unconfirmed_nonmagnetic_state)."]}, "run_times": ["further relaxations at one charge, in r²SCAN at the searches' cutoff, in our DFT code, 4 runs (109 atoms): 101 to 122 s each on one H100.", "a stretch of the search for hops, in r²SCAN at the searches' cutoff, in our DFT code, 9 runs (109 atoms): 490 to 1,508 s each on one H100.", "searches for saddles and their ends with a learned potential, and not DFT, 8 runs (109 atoms): 836 to 1,283 s each on one shared H100.", "saddles from proposed paths, in r²SCAN at the searches' cutoff, in our DFT code, 4 runs (109 atoms): 168 to 436 s each on one H100.", "bands that could complete a lower chain, in r²SCAN at the searches' cutoff, in our DFT code, 4 runs (109 atoms): 74 to 114 s each on one H100.", "single points in r²SCAN, with the search for lower states, in our DFT code, 14 runs (108 to 109 atoms): 154 to 3,520 s each on 8 vCPUs (AMD EPYC 9755, Intel Xeon, Intel Xeon 6975P-C).", "single points in r²SCAN, then r²SCAN+rVV10, then PBEsol, with the search for lower states, in our DFT code, 10 runs (109 atoms): 519 to 2,186 s each on 8 vCPUs (AMD EPYC 9755).", "single points in HSE06, then DD-PBE0, with the search for lower states, in our DFT code, 10 runs (109 atoms): 49 to 126 s each on one H100.", "relaxations of the film with the guest taken out, in r²SCAN at the searches' cutoff, in our DFT code, 4 runs (108 atoms): 261 to 1,452 s each on 4 vCPUs (AMD EPYC 9755)."]}